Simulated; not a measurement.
{"formula": "EuIr2B2", "space_group": "Fddd", "property": "Mössbauer parameters", "of": {"nucleus": "151Eu"}, "method": {"name": "r²SCAN", "program": "dft", "known_error": "In our tests its isomer shifts missed 26 measured ones by 1.3 mm/s on average, of a range of 14."}, "notes": ["The parameters are for atoms at rest. Velocities are for the γ ray of 21.54 keV. The coupling is eQVzz, for the ground level's tabulated quadrupole moment Q of +903 mb (Stone, IAEA, INDC(NDS)-0833, 2021).", "The isomer shift is against EuF₃, from the density at the nucleus by a straight line that is fitted to the measured shifts of 26 sites. It spreads the shifts of Eu(II) about half as widely again as they are measured. For Eu(III) it has held only in oxides and a fluoride. Beside Cl and Br, r²SCAN left that ion partly divalent, and its shift 4 mm/s too low. We haven't compared this nucleus's calculated couplings with measured ones.", "Spin–orbit coupling is left out, which can move the gradients at and beside Eu and Ir. In our tests it moved some heavy elements' by next to nothing, and Bi's in Bi₂Se₃ by over half.", "The gradients are those of the magnetic state, whose order, uneven filling of the orbitals or slight distortion can give a site a gradient or an asymmetry that the structure's symmetry forbids.", "In a metal, Eu that is really trivalent or of intermediate valence can come out too nearly divalent, with a shift that is several mm/s too low.", "The remaining notes are on the crystal's structure and ground state.", "r²SCAN puts Eu's filled 4f levels too high, which narrows the gap of a compound of divalent Eu or closes it, and its volume can be 5% too small. It also binds trivalent Eu too weakly, by about 0.6 eV for each Eu atom beyond its usual error, in our test against measurement.", "r²SCAN can choose the wrong magnetic order in a metal."], "caution": "The crystal's structure or ground state is in some doubt; see the notes after the results.", "values": {"sites": {"Eu": {"isomer_shift_mm_per_s": -7.6, "quadrupole_coupling_mm_per_s": 15.4, "Vzz_1e21_V_per_m2": 12.3, "asymmetry": 0.1, "Vzz_axis": "along c"}}}, "structure": {"origin_choice": 2, "cell": {"a": 6.041, "b": 9.346, "c": 10.639}, "sites": [["Eu", "8a", 0.125, 0.125, 0.125], ["Ir", "16g", 0.125, 0.125, 0.4941], ["B", "16f", 0.125, 0.4483, 0.125]], "relaxed_in": "r²SCAN", "starting_structure": "a measured one from the Crystallography Open Database"}, "ground_state": {"method": "r²SCAN", "program": "dft", "energy_above_hull_meV_per_atom": 0, "magnetic_order": "ferromagnetic"}, "notes_on_the_results": {"notes": ["No hyperfine field is given, since in our tests at Eu and Gd its contact part was 3 to 8 times the whole measured field.", "The remaining notes are on the crystal's structure and ground state.", "Spin–orbit coupling takes the ground state's density of states at the Fermi level from 0.36 to 0.61 per eV per atom. So large a change may come from a sharp peak, and is then unreliable."]}, "run_times": {"this_property": ["r²SCAN single point with electric field gradients, 2 runs (10 atoms, spin-polarised): 44 s (1,296 k-points) and 80 s (2,880 k-points) on 16 vCPUs (AMD EPYC)."]}}